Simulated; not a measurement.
{"formula": "Na2Cd2PoO6", "space_group": "C2/m", "property": "electric field gradients and quadrupole couplings", "method": {"name": "r²SCAN", "program": "dft", "known_error": "In our tests on 74 crystals, 83 quadrupole couplings of various elements lay typically 10% from the measured ones, and within 25% four times in five, though small ones can be far off."}, "notes": ["The gradients are for atoms at rest. Vzz is the tensor's principal value of largest size. A coupling is the size of eQVzz/h, for the isotope's tabulated quadrupole moment Q (Stone, IAEA, INDC(NDS)-0833, 2021). A site's number counts its element's sites in the structure's order.", "Spin–orbit coupling is left out, which can move the gradients at and beside Po. In our tests it moved some heavy elements' by next to nothing, and Bi's in Bi₂Se₃ by over half.", "We haven't compared a gradient at Po with measurement, so the known error doesn't cover it.", "The remaining notes are on the crystal's structure and ground state.", "Nearly all the compounds of Po from which the hull is built are copies of like elements' compounds, so a missing competing phase is likelier than usual.", "The gap of an oxide of Zn, Cd, In or tetravalent Sn in r²SCAN is often half the real one."], "values": {"sites": {"Na": {"Vzz_1e21_V_per_m2": -0.56, "asymmetry": 0.63, "Vzz_axis": "at 18° to its shortest bond (to O)", "isotope": "23Na", "quadrupole_coupling_size_MHz": 1.4, "highest_NQR_line_MHz": 0.744}, "Cd": {"Vzz_1e21_V_per_m2": 8.24, "asymmetry": 0.23}, "Po": {"Vzz_1e21_V_per_m2": 7.24, "asymmetry": 0.1}, "O1": {"Vzz_1e21_V_per_m2": 9.93, "asymmetry": 0.01, "isotope": "17O", "quadrupole_coupling_size_MHz": 6.15, "highest_NQR_line_MHz": 1.84}, "O2": {"Vzz_1e21_V_per_m2": 10.8, "asymmetry": 0.18, "isotope": "17O", "quadrupole_coupling_size_MHz": 6.67, "highest_NQR_line_MHz": 1.99}}}, "structure": {"cell": {"a": 5.864, "b": 9.744, "c": 5.848, "beta": 110.48}, "sites": [["Na", "4g", 0, 0.1765, 0], ["Cd", "4h", 0, 0.3383, 0.5], ["Po", "2c", 0, 0, 0.5], ["O", "4i", 0.2179, 0, 0.2907], ["O", "8j", 0.2151, 0.1543, 0.7118]], "relaxed_in": "r²SCAN", "starting_structure": "a guess, made by putting other elements into another crystal's structure, with its cell estimated from like compounds, by learned potentials and a fit to DFT's volumes"}, "ground_state": {"method": "r²SCAN", "program": "dft", "energy_above_hull_meV_per_atom": 12, "magnetic_order": "none"}, "run_times": {"this_property": ["r²SCAN single point with electric field gradients (11 atoms, 256 k-points): 30 s on 4 vCPUs (Intel Xeon)."]}}